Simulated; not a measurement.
{"material": "amorphous InGaZnO₄", "defect": "Mn in place of Ga", "method": "These results are calculated by density functional theory, in the hybrid HSE06 unless a key names another functional. The film is modelled by 6 periodic cells, with no surface, which were chosen from 8 for a low energy and a wide gap. First the learned potential PET-MAD-S 1.6 quenched them from the melt at about 60 K/ps, with springs to keep hot anions from pairing. r²SCAN then aged each by keeping whichever of over 100 local disturbances lowered it, and r²SCAN+rVV10 relaxed it to zero stress. Plain r²SCAN then relaxed its atoms once more. Each site is a random Ga atom of a cell. The film only relaxes about the defect, and isn't melted or annealed with it, so an impurity that was there during growth may be bonded otherwise. Our plane-wave PAW DFT code relaxed each charge at fixed volume and spin, first in r²SCAN (500 eV) from distorted starts and from the neighbouring charges' structures, and then in HSE06 (450 eV) from the best of those, and at some sites also from the bond that two holes make in the cell with nothing added, at the k-point (¼, ¼, ¼), with Γ too for the band edges. Spin–orbit coupling and zero-point motion are left out. Charged cells have Kumagai and Oba's correction, and vertical levels that of Gake et al., both in our own code, with the film's dielectric constants from perturbation theory in r²SCAN, at Γ in one to three of its cells. A carrier that is trapped away from the defect gets a point charge of its own, even in a neutral cell. Where such a neutral has one pair and no spin, the defect's point charge is shifted by the dipole of the ions' moves. With a distant carrier the correction is rough, and can be off by more than the error stated below.", "known_error": "In our tests, mostly on vacancies, H and main-group guests in oxides and nitrides, a site's thermodynamic level in HSE06 moved by 0.05 eV in VASP at the same structures (root mean square), by 0.2 in a cell four times as large, and by 0.2 with 60% more starts, which moved a mean of six sites by 0.1. Most hardly moved, and a few by 1 eV or more. Those starts moved HSE06's vertical levels by 0.4 eV, and formation energies in both HSE06 and r²SCAN by 0.2, apart from two sites in Si₃N₄. Where we compared them, HSE06's gaps of such cells lay from about 1.5 eV under measured ones (SiO₂ and AlN) to about 1 over (Nb₂O₅), so whether a level near an edge is in a real film's gap isn't settled.", "check_against_measurements": "In HSE06, eleven vertical levels in amorphous oxides were 0.9 eV from measured absorption, photoemission and detrapping energies (root mean square), which misses our bar of 0.6, though an absorption also has the attraction that these leave out. The error in a change was 1.2 eV, against 2.1 for predicting none. HSE06's thermodynamic levels in two silicate glasses failed against redox potentials in melts: under 80% of pairs were in order, and changes were worse than predicting none. A melt compensates each charge and these cells don't, and the errors follow the defect's charge, by about 1 eV for each unit.", "definitions": "A level is the Fermi level at which two relaxed charges are equal in energy, whatever barrier lies between them. A vertical level keeps the atoms of its first charge, and has no attraction between electron and hole. Each method's edges are its own highest filled and lowest empty levels of the same cell with nothing added. They can be tail states, and they and the film's own traps can lie on the miscoordinated atoms that a fast quench leaves. U is the level at which a charge gains an electron less that at which it loses one. It is given only at sites where every carrier is on or beside the defect, and the spin on the Mn changes in both steps with no bond between anions made or broken, so its mean needn't be the difference of the mean levels. A carrier counts as spread if under about half of it lies in a sphere of 15 atoms' volume. So small a cell can't hold a shallow, hydrogen-like state. A state with no unpaired electron is spin-restricted. Each method has its own state of each charge, which is the lowest that it found before any correction, except that one with a spread carrier has to be 0.7 eV lower to count, and one with a carrier trapped elsewhere 0.5 eV. Charges that weren't tried can be lower, as the film itself can trap further carriers. A bond is any contact within 0.45 Å of the covalent radii's sum that no third atom bridges at over 80°. But two cations, or two anions, that have two N or O neighbours in common count as bonded only if they share a filled orbital near the gap. Formation energies have the Fermi level at the method's own valence edge, and exchange atoms with δ-Mn and α-Ga. They leave out what the glass itself gained, where undoing the defect shows a gain. If the Mn held all the change, its formal valence would be the charge plus 3. An atom's spin or share is that in its Voronoi cell. Where a state lists contacts between the film's cations, two that have an N or O neighbour in common appear only if they share a filled orbital near the gap. A real bond can be missing from that list.", "charges_tried": ["+2", "+1", "0", "−1"], "site": "1 of 6", "place_angstrom": [5.82, 5.01, 3.67], "bonds_of_the_Ga_that_was_there_in_r2scan": "O at 1.82, O at 1.88, O at 1.92, O at 1.96, O at 2.10 Å", "the_host_cells_atoms_by_number_of_bonds_in_r2scan": {"Ga": {"4": 6, "5": 8, "6": 1}, "In": {"5": 6, "6": 9}, "O": {"2": 1, "3": 20, "4": 38, "5": 1}, "Zn": {"4": 11, "5": 3, "6": 1}}, "structure_before_relaxing_made_from_the_r2scan_host": {"lattice_angstrom": [[10.942, -0.154, -0.306], [-0.154, 10.827, 0.158], [-0.302, 0.157, 10.75]], "positions_angstrom": {"Ga1": [3.92, 10.62, 8.98], "Ga2": [4.67, 2.75, 1.48], "Ga3": [8.18, 0.43, 5.32], "Ga4": [5.01, 9.77, 6.33], "Ga5": [0.41, 10.18, 9.8], "Ga6": [4.98, 7.7, 8.51], "Ga7": [7.88, 6.59, 10.1], "Ga8": [2.89, 10.76, 1.01], "Ga9": [0.45, 5.38, 10.34], "Ga10": [8.26, 3.6, 6.56], "Ga11": [8.92, 6.56, 2.73], "Ga12": [6.26, 7.88, 3.9], "Ga13": [7.44, 6.81, 6.64], "Ga14": [8.37, 9.06, 1.46], "In15": [-0.2, 1.94, 5.29], "In16": [5.55, 2.37, 5.08], "In17": [5.66, 10.84, 2.97], "In18": [5.35, 5.43, 0.11], "In19": [1.69, 7.91, 7.05], "In20": [1.86, 0.28, 6.72], "In21": [2.35, 1.67, 3.27], "In22": [3.07, 6.03, 2.58], "In23": [0.12, 4.09, 2.6], "In24": [2.75, 7.51, -0.29], "In25": [2.45, 4.02, 5.53], "In26": [0.57, 8.9, 2.4], "In27": [7.82, 9.44, 8.82], "In28": [8.68, 3.73, 10.2], "In29": [10.15, 1.23, 0.97], "O30": [9.84, 9.07, 9.24], "O31": [10.08, 5.34, 3.38], "O32": [4.79, 6.64, 4.02], "O33": [7.09, 9.92, 10.76], "O34": [3.82, 6.34, 9.24], "O35": [3.52, 3.52, 7.54], "O36": [9.29, 3.31, 8.1], "O37": [1.39, 9.42, 11.23], "O38": [9.79, 8.13, 3.26], "O39": [4.58, 4.26, 5.17], "O40": [9.6, 5.67, 9.81], "O41": [1.33, 4.12, 9.21], "O42": [6.87, 3.57, 4.03], "O43": [8.33, 0.29, 7.45], "O44": [0.33, 1.56, 7.42], "O45": [2.93, 1.9, 1.26], "O46": [1.66, 6.07, 0.93], "O47": [4.3, 7.04, 1.15], "O48": [4.81, 9.42, 4.46], "O49": [6.53, 3.07, 7.01], "O50": [3.78, 11.0, 7.17], "O51": [2.11, 4.25, 3.4], "O52": [8.77, 2.26, 5.42], "O53": [2.21, -0.34, 2.62], "O54": [9.93, 10.03, 1.48], "O55": [2.04, 1.89, 5.3], "O56": [8.43, 5.36, 6.09], "O57": [6.29, 0.52, 5.81], "O58": [7.02, 4.96, 10.36], "O59": [2.82, 0.84, 9.75], "O60": [5.72, 6.28, 7.21], "O61": [6.14, 7.41, 10.08], "O62": [4.22, 3.69, 10.53], "O63": [6.76, 8.94, 2.45], "O64": [2.45, 5.96, 6.43], "O65": [1.06, 6.87, 9.0], "O66": [7.18, 8.17, 5.47], "O67": [4.83, 4.52, 2.15], "O68": [5.95, 9.24, 7.88], "O69": [6.26, 1.79, 1.43], "O70": [7.18, 6.3, 3.23], "O71": [4.48, 1.68, 3.42], "O72": [1.47, 9.47, 5.53], "O73": [0.13, 1.08, 10.25], "O74": [8.47, 7.42, 11.72], "O75": [7.66, 0.65, 3.5], "O76": [-0.36, 7.47, 6.56], "O77": [9.75, 10.63, 5.23], "O78": [3.97, 8.96, 9.68], "O79": [1.44, 9.65, 8.36], "O80": [11.18, 1.84, 2.84], "O81": [5.44, 1.08, 9.13], "O82": [4.58, 10.18, 1.33], "O83": [0.31, 4.06, 5.92], "O84": [2.0, 7.68, 3.3], "O85": [8.15, 7.33, 8.29], "O86": [9.11, 3.06, 1.6], "O87": [3.84, 8.24, 6.88], "O88": [8.72, 1.49, -0.64], "O89": [0.32, 3.55, 0.58], "Zn90": [0.23, 3.51, 7.78], "Zn91": [1.79, 2.4, -0.31], "Zn92": [9.68, 1.3, 8.42], "Zn93": [5.19, 4.44, 7.19], "Zn94": [7.72, 2.47, 2.73], "Zn95": [6.65, 0.99, 10.67], "Zn96": [2.66, 5.19, 8.29], "Zn97": [6.65, 1.21, 7.69], "Zn98": [10.31, 8.85, 5.02], "Zn99": [5.57, 8.6, 0.63], "Zn100": [10.29, 5.62, 5.32], "Zn101": [4.0, 2.49, 9.1], "Zn102": [2.89, 9.17, 4.14], "Zn103": [4.2, 6.64, 5.83], "Zn104": [10.15, 7.34, 8.29], "Mn105": [5.82, 5.01, 3.67]}}, "gap_in_hse06_ev": 2.77, "gap_in_r2scan_ev": 1.57, "levels": [{"charges": "+2/+1", "above_valence_edge_in_hse06_ev": 0.36, "below_conduction_edge_in_hse06_ev": 2.41, "above_valence_edge_in_r2scan_ev": -0.52, "notes_on_hse06": ["Here a carrier lies mainly on the film's atoms beyond the defect's first neighbours at charge +2, in a trap that the film has anyway or that the defect made."]}, {"charges": "+1/0", "above_valence_edge_in_hse06_ev": 1.35, "below_conduction_edge_in_hse06_ev": 1.42, "above_valence_edge_in_r2scan_ev": 1.01}, {"charges": "0/−1", "above_valence_edge_in_hse06_ev": 3.45, "below_conduction_edge_in_hse06_ev": -0.68, "notes_on_hse06": ["Here it lies above the conduction edge, so charge −1 is at best metastable."]}], "vertical_levels": [{"from_charge": "+1", "to_charge": "0", "above_valence_edge_in_hse06_ev": 2.64, "below_conduction_edge_in_hse06_ev": 0.13}, {"from_charge": "0", "to_charge": "+1", "above_valence_edge_in_hse06_ev": 0.2, "below_conduction_edge_in_hse06_ev": 2.57}, {"from_charge": "−1", "to_charge": "0", "above_valence_edge_in_hse06_ev": 1.99, "below_conduction_edge_in_hse06_ev": 0.78}], "u_by_charge_in_hse06_ev": {"0": 2.1}, "states_in_hse06": [{"charge": "+2", "unpaired_electrons": 4, "carriers": "some trapped elsewhere in the film", "lowest_of_the_charges_tried_at_fermi_levels": "below 0.36 eV", "formation_energy_in_r2scan_ev": -0.45, "correction_included_in_hse06_ev": 0.59, "bonds_of_the_added_Mn": "O at 1.81, O at 1.90, O at 1.95, O at 1.98, O at 2.04 Å", "new_bonds_between_anions": ["O69–O75 at 1.47 Å"], "atoms_with_most_spin": [{"atom": "Mn105", "spin": 3.71}], "trapped_pairs": [{"what": "two holes, in a new bond", "mainly_on": [{"atom": "O69", "from_the_added_atom_angstrom": 4.0, "bonds": "O at 1.47, Zn at 1.95, Ga at 1.96 Å"}, {"atom": "O75", "from_the_added_atom_angstrom": 4.3, "bonds": "O at 1.47, Zn at 2.04, In at 2.11 Å"}]}], "other_minima": [{"uncorrected_energy_over_this_in_hse06_ev": 0.13, "unpaired_electrons": 4}, {"uncorrected_energy_over_this_in_hse06_ev": 0.55, "unpaired_electrons": 2, "carriers": "on or beside the defect"}], "unpaired_electrons_tried_in_either_method": [0, 2, 4], "starts": {"HSE06": 3, "r²SCAN": 17}, "largest_force_ev_per_angstrom": 0.027, "relaxed_positions_of_atoms_that_moved_over_0.15_angstrom": {"Ga1": [4.16, 10.59, 8.85], "Ga3": [8.26, 0.42, 5.64], "Ga4": [5.18, 9.62, 6.28], "Ga8": [3.02, 10.77, 0.9], "Ga10": [8.25, 3.61, 6.39], "Ga14": [8.43, 9.03, 1.6], "In17": [5.53, 10.71, 3.18], "In20": [2.03, 0.3, 6.71], "O30": [9.85, 9.19, 9.15], "O36": [9.22, 3.21, 7.97], "O42": [6.83, 3.61, 4.21], "O48": [4.69, 9.29, 4.46], "O50": [3.98, 11.01, 7.02], "O52": [8.76, 2.24, 5.19], "O53": [2.33, -0.39, 2.55], "O57": [6.46, 0.34, 5.21], "O59": [2.93, 0.77, 9.65], "O63": [6.85, 9.05, 2.67], "O66": [6.85, 8.2, 5.66], "O68": [5.91, 9.35, 8.01], "O69": [6.44, 2.06, 1.37], "O75": [7.14, 1.28, 2.39], "O77": [9.62, 10.63, 5.04], "O82": [4.78, 10.38, 1.26], "Zn92": [9.82, 1.26, 8.38], "Zn94": [8.12, 2.93, 3.1], "Zn95": [6.5, 0.81, 10.82], "Zn97": [7.1, 1.69, 8.3], "Mn105": [5.79, 5.05, 3.91]}}, {"charge": "+1", "unpaired_electrons": 3, "carriers": "on or beside the defect", "lowest_of_the_charges_tried_at_fermi_levels": "above 0.36 eV and below 1.35 eV", "formation_energy_in_r2scan_ev": -0.97, "correction_included_in_hse06_ev": 0.17, "bonds_of_the_added_Mn": "O at 1.75, O at 1.78, O at 1.87, O at 1.91, O at 1.93 Å", "atoms_with_most_spin": [{"atom": "Mn105", "spin": 2.87}], "other_minima": [{"uncorrected_energy_over_this_in_hse06_ev": 2.63, "unpaired_electrons": 3, "carriers": "some away from the defect"}], "unpaired_electrons_tried_in_either_method": [1, 3], "starts": {"HSE06": 2, "r²SCAN": 11}, "largest_force_ev_per_angstrom": 0.01, "relaxed_positions_of_atoms_that_moved_over_0.15_angstrom": {"In16": [5.68, 2.31, 5.01], "O75": [7.5, 0.76, 3.61]}}, {"charge": "0", "unpaired_electrons": 4, "carriers": "on or beside the defect", "lowest_of_the_charges_tried_at_fermi_levels": "above 1.35 eV", "formation_energy_in_r2scan_ev": 0.04, "bonds_of_the_added_Mn": "O at 1.80, O at 1.92, O at 1.92, O at 2.01, O at 2.05 Å", "atoms_with_most_spin": [{"atom": "Mn105", "spin": 3.71}], "unpaired_electrons_tried_in_either_method": [0, 2, 4], "starts": {"HSE06": 1, "r²SCAN": 10}, "largest_force_ev_per_angstrom": 0.012}, {"charge": "−1", "unpaired_electrons": 5, "carriers": "on or beside the defect", "correction_included_in_hse06_ev": 0.11, "bonds_of_the_added_Mn": "O at 1.95, O at 2.03, O at 2.06, O at 2.13, O at 2.26 Å", "atoms_with_most_spin": [{"atom": "Mn105", "spin": 4.57}], "other_minima": [{"uncorrected_energy_over_this_in_hse06_ev": 0.13, "unpaired_electrons": 3, "carriers": "some away from the defect"}, {"uncorrected_energy_over_this_in_hse06_ev": 0.13, "unpaired_electrons": 5, "carriers": "some away from the defect"}], "unpaired_electrons_tried_in_either_method": [1, 3, 5], "starts": {"HSE06": 4, "r²SCAN": 14}, "largest_force_ev_per_angstrom": 0.032, "relaxed_positions_of_atoms_that_moved_over_0.15_angstrom": {"O42": [6.96, 3.44, 4.15], "O66": [7.02, 8.2, 5.54], "O70": [7.3, 6.44, 3.28]}}]}